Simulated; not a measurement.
{"formula": "Zr2GeN", "space_group": "P6_3/mmc", "property": "plasma frequency and Fermi velocity", "method": {"name": "r²SCAN", "program": "The DFT code and BoltzTraP2 26.3.1", "known_error": "In our tests on 28 metals, its plasma frequencies missed the measured ones by 13% in the median and were mostly too high, most of all in the magnets Fe and FeSn, at 1.7 and 2.6 times the measured."}, "notes": ["BoltzTraP2 interpolated the bands from 320 irreducible k-points. The sums over the Fermi surface are at 300 K, without spin–orbit coupling. The plasma frequency is Drude's, unscreened. All electrons are taken to have one mean free path λ, which isn't calculated. Correlations that make electrons heavier are left out."], "structure": {"cell": {"a": 3.29, "c": 13.536}, "sites": [["Zr", "4f", "1/3", "2/3", 0.5929], ["Ge", "2c", "1/3", "2/3", 0.25], ["N", "2a", 0, 0, 0]], "relaxed_in": "r²SCAN", "starting_structure": "a calculated one from the Alexandria database"}, "values": {"plasma_frequency_eV": 5.67, "rms_fermi_velocity_1e5_m_per_s": 7.14, "resistivity_times_mean_free_path_1e-16_ohm_m2": 11.3, "lowest_plasma_frequency_eV": 3.62, "highest_plasma_frequency_eV": 6.46, "resistivity_times_mean_free_path_along_best_axis_1e-16_ohm_m2": 8.74, "resistivity_times_mean_free_path_along_worst_axis_1e-16_ohm_m2": 26.4}, "ground_state": {"method": "r²SCAN", "program": "dft", "energy_above_hull_meV_per_atom": 138, "magnetic_order": "none"}, "notes_on_the_results": {"notes": ["The plasma frequency is 6.46 eV in the ab plane and 3.62 along c, with a root mean square of 5.67. On their own k-mesh, these sums have 0.38 states per eV and atom at the Fermi level.", "The resistivity times λ is 8.74 × 10⁻¹⁶ Ω m² in the ab plane and 26.4 along c, with a harmonic mean of 11.3."]}, "run_times": {"this_property": ["r²SCAN single point with band energies, 2 runs (8 atoms, 432 k-points): 13 s (bands at 72 k-points) and 19 s (bands at 132 k-points) on 4 vCPUs (AMD EPYC).", "r²SCAN single point with band energies, 3 runs (8 atoms, 432 k-points, bands at 320 k-points): 9 to 12 s each on 16 vCPUs (AMD EPYC), summing to 32 s.", "BoltzTraP2, band interpolation and Boltzmann transport, 3 runs (8 atoms, 8 bands): from 10 s (132 irreducible k-points) to 12 s (72 irreducible k-points) on 4 vCPUs (AMD EPYC), summing to 32 s.", "Together these used 13 vCPU-minutes."]}}